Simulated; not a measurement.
{"series": "chd* → cyclo[CH2CHCHCHCHCH]* + H* (chd is 1,3-cyclohexadiene, C6H8) on Mo(110)", "what_changes": "the layer that covers the face", "about": "These values are gathered from the members' own records, and the series may have further members that aren't given here. A pair of members is compared in the methods that have both. The methods disagree on it if two put it in opposite orders, each by more than any stated margin, and it's otherwise too close to tell if one is within that margin. Signs are counted likewise. A percentage is null where the mean size is within the margin. Agreement between methods doesn't show that they're right.", "quantities": [{"quantity": "the top above the free molecule, in eV", "methods_and_checks": ["Plane-wave PAW DFT. rev-vdW-DF2 made the structures and vibrations, from starts that learned potentials proposed, and r²SCAN+rVV10, optB88-vdW and RPBE are single points on those structures. optB88-vdW is close kin to rev-vdW-DF2, so their agreement shows little. RPBE has no dispersion, so it binds large fragments too weakly, to the slab and to each other. A star marks what is adsorbed. Energies are electronic, with no zero-point energy unless they say so. PET-MAD ran with D3 dispersion. A covered cell keeps its whole layer, and no barrier to getting through that is counted. Against 15 barriers of small molecules on Ru, Rh, Ir and NiAl, derived from measurements (three are those of functionals that match molecular beams, one of them RPBE), the mean absolute error was 0.41 eV (46% of the mean size) in rev-vdW-DF2, 0.50 (55%) in r²SCAN+rVV10, 0.35 (39%) in optB88-vdW and 0.16 (18%) in RPBE. On average rev-vdW-DF2 put the 7 from the gas 0.56 eV (77%) too low, the 5 splittings on the surface 0.29 eV (31%) too low and the 3 recombinations 0.28 eV (22%) too high. In rev-vdW-DF2, 29 differences between them of over 0.2 eV (0.87 on average) were 58% off, and 86% had the right sign. So rev-vdW-DF2 missed our pass mark (0.2 eV and 25%, with differences under 50% off and 85% right in sign). RPBE met it. Trends between faces are barely tested. No measured case had a halogen, a precursor or a large ligand, or was on Mo or a silicide. That check is of clean faces. Among spectators only two values were checked, water's binding among O on Ru and CO's barrier to burning among O on Rh (with 0.44 of a layer, against the measured 0.5), and the mean absolute error was 0.18 eV (20% of the mean size) in rev-vdW-DF2, 0.33 (37%) in r²SCAN+rVV10, 0.18 (21%) in optB88-vdW and 0.27 (30%) in RPBE. These are too few for a pass."], "members": [{"member": "none", "rev-vdW-DF2": -2.43, "r²SCAN+rVV10": -2.77, "optB88-vdW": -2.18, "RPBE": -0.71}, {"member": "PhMe*, 2 in the cell, or 1.1 a nm² (PhMe is toluene, C7H8)", "note": "Its own record lists doubts.", "rev-vdW-DF2": -2.27, "r²SCAN+rVV10": -2.53, "optB88-vdW": -2.12, "RPBE": -0.6}, {"member": "C6H6*, 3 in the cell, or 1.7 a nm² (C6H6 is benzene, C6H6)", "note": "Its own record lists doubts.", "rev-vdW-DF2": -2.26, "r²SCAN+rVV10": -2.53, "optB88-vdW": -2.12, "RPBE": -0.28}, {"member": "PhEt*, 3 in the cell, or 1.7 a nm² (PhEt is ethylbenzene, C8H10)", "note": "Its own record lists doubts. ", "rev-vdW-DF2": -1.94, "r²SCAN+rVV10": -2.19, "optB88-vdW": -1.8, "RPBE": 0.12}, {"member": "CH2CHCHCH2*, 2 in the cell, or 1.8 a nm²", "note": "Its own record lists doubts. ", "rev-vdW-DF2": -2.21, "r²SCAN+rVV10": -2.5, "optB88-vdW": -2.06, "RPBE": -0.35}, {"member": "(Cp)*, 4 in the cell, or 2.3 a nm² (Cp is cyclopentadienyl, C5H5)", "note": "Its own record lists doubts.", "rev-vdW-DF2": -2.0, "r²SCAN+rVV10": -2.28, "optB88-vdW": -1.85, "RPBE": 0.33}, {"member": "(EtCp)*, 4 in the cell, or 2.3 a nm² (EtCp is ethylcyclopentadienyl, C7H9)", "note": "Its own record lists doubts.", "rev-vdW-DF2": -0.95, "r²SCAN+rVV10": -1.24, "optB88-vdW": -0.72, "RPBE": 1.57}, {"member": "acac*, 4 in the cell, or 2.3 a nm² (acac is acetylacetonate, C5H7O2)", "note": "Its own record lists doubts. ", "rev-vdW-DF2": -1.27, "r²SCAN+rVV10": -1.61, "optB88-vdW": -1.02, "RPBE": 1.27}, {"member": "CH2CHCH2*, 3 in the cell, or 2.7 a nm²", "note": "Its own record lists doubts. ", "rev-vdW-DF2": -1.62, "r²SCAN+rVV10": -1.86, "optB88-vdW": -1.52, "RPBE": 0.4}, {"member": "(CH3)3CN*, 5 in the cell, or 2.9 a nm²", "note": "Its own record lists doubts.", "rev-vdW-DF2": -1.09, "r²SCAN+rVV10": -1.45, "optB88-vdW": -0.85, "RPBE": 1.7}, {"member": "N(CH3)2*, 4 in the cell, or 3.6 a nm²", "note": "Its own record lists doubts. ", "rev-vdW-DF2": -0.95, "r²SCAN+rVV10": -1.25, "optB88-vdW": -0.78, "RPBE": 1.65}, {"member": "PF3*, 4 in the cell, or 3.6 a nm²", "note": "Its own record lists doubts.", "rev-vdW-DF2": -2.49, "r²SCAN+rVV10": -2.86, "optB88-vdW": -2.35, "RPBE": -0.15}, {"member": "Br*, 6 in the cell, or 5.3 a nm²", "note": "Its own record lists doubts. ", "rev-vdW-DF2": -1.18, "r²SCAN+rVV10": -1.42, "optB88-vdW": -0.97, "RPBE": 0.98}, {"member": "I*, 6 in the cell, or 5.3 a nm²", "note": "Its own record lists doubts. ", "rev-vdW-DF2": -0.28, "r²SCAN+rVV10": -0.41, "optB88-vdW": -0.02, "RPBE": 2.08}, {"member": "CO*, 12 in the cell, or 10.7 a nm²", "note": "Its own record lists doubts.", "rev-vdW-DF2": -0.05, "r²SCAN+rVV10": -0.63, "optB88-vdW": 0.43, "RPBE": 3.55}, {"member": "F*, 12 in the cell, or 10.7 a nm²", "note": "Its own record lists doubts. ", "rev-vdW-DF2": -1.98, "r²SCAN+rVV10": -2.32}, {"member": "H*, 12 in the cell, or 10.7 a nm²", "note": "Its own record lists doubts.", "rev-vdW-DF2": -2.13, "r²SCAN+rVV10": -2.44, "optB88-vdW": -1.88, "RPBE": -0.3}, {"member": "O*, 12 in the cell, or 10.7 a nm²", "note": "Its own record lists doubts. ", "r²SCAN+rVV10": -2.08, "optB88-vdW": -1.56, "RPBE": 0.3}]}]}